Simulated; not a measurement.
{"material": "amorphous Hf₂Nd₂O₇ on Si", "family": "amorphous insulators on silicon, germanium and other cubic channels", "design": {"channel": "Si", "host": "Hf", "guest": "Nd", "share": 0.5, "nitrogen": 0}, "what": "one cell of amorphous Hf₂Nd₂O₇", "formula": "Hf18Nd18O63", "method": "Quenched from the melt with the learned potential PET-MAD, which also gave the vibrations, and relaxed with its cell in r²SCAN (our DFT code). The gap with vibrations is from one snapshot, so its difference from the gap at rest is noisy. A gap is at Γ. It passes over one filled level for every 20 anions, and up to as many empty ones that are spread over fewer than ten atoms. The optical permittivity is from r²SCAN in VASP.", "check_against_measurements": {"summary": "This method failed its check, against internal photoemission from one group on 12 channels and photoemission from seven groups on silicon. Between channels, a change in the insulator's conduction edge over the channel's valence edge was 0.68 eV off (root mean square), where 0.5 was allowed and predicting no change gives 0.70. A change of insulator was 0.69 eV off for electrons, against 0.64, and 0.87 for holes, against 0.92. Without silica, both were about twice as far off as predicting no change. Against internal photoemission, the conduction edges of insulators other than silica lay 0.5 eV too low on silicon, on average, and 0.5 eV too high on germanium. Barriers for holes were 0.7 eV too high on average, and Al₂O₃'s and HfO₂'s on silicon 0.9 to 2.3 eV too high. Nine of the alloy channels weren't compared, SiGe among them. The channel's gap, which the barrier for electrons subtracts, is unchecked, as are the density, the permittivity and the bonds.", "properties": {}}, "known_limit": "Where our DFT code holds a lanthanide's 4f shell in the core, it uses pslibrary's PAW files with an added f projector. That projector was set by agreement with VASP, so a repeat in VASP isn't wholly independent.", "caveats": ["The learned potential treated Nd as La. DFT has Nd with its 4f shell in the core, so the edges leave out any 4f levels.", "By our own rule, a cell is partly crystallised if its cations' strongest Bragg peak is over half a perfect crystal's. Glassy ones have 0.15 to 0.4 of it, and some lie between.", "The hybrid's gaps of these glasses can miss those of real films by about 2 eV either way. Silica's is 9.9 eV against a measured 8.9 (Afanas'ev and Stesmans, 2000)."], "quench_ps": 13.8, "partly_crystallised": false, "density_g_cm3": 7.946, "optical_permittivity_zz": 4.144, "gap_ev": {"r2scan": 4.203, "hse06": 5.218, "dielectric_dependent_pbe0": 5.888, "dielectric_dependent_pbe0_with_vibrations": 5.673}, "cations": {"Hf": {"anions_around": 6.111, "median_bond_angstrom": 2.094}, "Nd": {"anions_around": 7.222, "median_bond_angstrom": 2.441}}, "largest_force_left_ev_angstrom": 0.059, "structure_from_learned_potential": {"lattice_angstrom": [[11.385, 0.0, 0.0], [0.0, 11.385, 0.0], [0.0, 0.0, 11.385]], "sites_fractional": [["Nd", 0.0842, 0.5233, 0.7982], ["Nd", 0.1801, 0.9975, 0.2252], ["O", 0.2304, 0.1698, 0.7052], ["Hf", 0.6737, 0.1006, 0.5308], ["Hf", 0.6244, 0.3843, 0.4894], ["O", 0.963, 0.906, 0.1668], ["Nd", 0.6043, 0.7643, 0.4505], ["Hf", 0.957, 0.9931, 0.52], ["O", 0.3828, 0.931, 0.1389], ["O", 0.0027, 0.7913, 0.9586], ["Nd", 0.2121, 0.7573, 0.4481], ["O", 0.7294, 0.0184, 0.1808], ["O", 0.4094, 0.3625, 0.3204], ["Hf", 0.0032, 0.9702, 0.9792], ["O", 0.8203, 0.7109, 0.1259], ["O", 0.5833, 0.7703, 0.1904], ["O", 0.0081, 0.4722, 0.4166], ["Nd", 0.3513, 0.6501, 0.7041], ["O", 0.0035, 0.1467, 0.5877], ["O", 0.8368, 0.9777, 0.9132], ["Hf", 0.3846, 0.015, 0.982], ["Nd", 0.6584, 0.6208, 0.7604], ["O", 0.0572, 0.0697, 0.8443], ["O", 0.5563, 0.0445, 0.9857], ["O", 0.98, 0.8896, 0.6735], ["O", 0.8153, 0.1134, 0.4187], ["O", 0.1975, 0.7095, 0.8251], ["O", 0.5718, 0.9516, 0.513], ["Hf", 0.0592, 0.216, 0.7432], ["O", 0.9895, 0.3901, 0.6507], ["Nd", 0.3648, 0.2146, 0.4645], ["O", 0.7939, 0.0158, 0.6387], ["Hf", 0.4027, 0.5313, 0.3619], ["O", 0.3288, 0.1751, 0.9848], ["Hf", 0.8873, 0.0556, 0.2512], ["Nd", 0.975, 0.2713, 0.418], ["Nd", 0.3028, 0.3055, 0.1494], ["Nd", 0.0696, 0.54, 0.2222], ["O", 0.4012, 0.7355, 0.3569], ["Hf", 0.179, 0.7452, 0.997], ["O", 0.3812, 0.9534, 0.818], ["O", 0.7745, 0.747, 0.6275], ["Nd", 0.6752, 0.5646, 0.2167], ["Nd", 0.9668, 0.2828, 0.0378], ["Hf", 0.8193, 0.3698, 0.7094], ["Nd", 0.6775, 0.8799, 0.0385], ["O", 0.8845, 0.2382, 0.8095], ["O", 0.7377, 0.4944, 0.598], ["O", 0.86, 0.9051, 0.3892], ["O", 0.6394, 0.905, 0.7959], ["O", 0.3255, 0.5782, 0.5192], ["O", 0.2122, 0.7493, 0.1794], ["O", 0.792, 0.741, 0.8731], ["O", 0.3699, 0.7026, 0.0057], ["O", 0.7347, 0.2679, 0.5895], ["O", 0.238, 0.453, 0.6926], ["Nd", 0.6576, 0.2245, 0.2145], ["Hf", 0.1719, 0.4733, 0.5166], ["O", 0.5683, 0.5536, 0.421], ["O", 0.1823, 0.3066, 0.4722], ["Nd", 0.9035, 0.6177, 0.5228], ["O", 0.1249, 0.9263, 0.5026], ["O", 0.5658, 0.3942, 0.0777], ["O", 0.4686, 0.3636, 0.563], ["O", 0.6679, 0.3599, 0.8127], ["O", 0.7498, 0.2478, 0.0182], ["O", 0.7043, 0.3886, 0.3266], ["O", 0.8561, 0.5081, 0.8424], ["O", 0.8453, 0.48, 0.0768], ["O", 0.5337, 0.7424, 0.6508], ["O", 0.4421, 0.5729, 0.1875], ["O", 0.3282, 0.4297, 0.9813], ["O", 0.7772, 0.6745, 0.3618], ["O", 0.034, 0.0749, 0.3548], ["O", 0.0981, 0.626, 0.5909], ["O", 0.2967, 0.1413, 0.2753], ["O", 0.3356, 0.853, 0.6127], ["Hf", 0.5016, 0.9248, 0.6852], ["Hf", 0.7077, 0.4121, 0.9741], ["O", 0.471, 0.5383, 0.8217], ["O", 0.64, 0.5864, 0.9828], ["O", 0.0656, 0.5906, 0.0097], ["O", 0.1148, 0.331, 0.869], ["Hf", 0.8187, 0.872, 0.7451], ["O", 0.5799, 0.2058, 0.4199], ["Hf", 0.8932, 0.7827, 0.2752], ["Hf", 0.4048, 0.76, 0.1814], ["Nd", 0.693, 0.1291, 0.8419], ["Hf", 0.8882, 0.6404, 0.9808], ["O", 0.1891, 0.9258, 0.9943], ["O", 0.1056, 0.3516, 0.1714], ["O", 0.0262, 0.0985, 0.1019], ["O", 0.0236, 0.7082, 0.3532], ["Hf", 0.4572, 0.5426, 0.9998], ["O", 0.2214, 0.5332, 0.3431], ["O", 0.8713, 0.2289, 0.2241], ["Nd", 0.1869, 0.9474, 0.7139], ["Nd", 0.3402, 0.3135, 0.8055], ["O", 0.5549, 0.1027, 0.6802]]}, "structure_after_r2scan": {"lattice_angstrom": [[11.004, -0.355, 0.007], [-0.355, 11.79, -0.099], [0.007, -0.099, 10.992]], "sites_fractional": [["Nd", 0.1193, 0.4895, 0.8702], ["Nd", 0.1718, 0.9898, 0.2475], ["O", 0.2489, 0.1848, 0.6788], ["Hf", 0.6604, 0.1001, 0.5268], ["Hf", 0.6308, 0.386, 0.4859], ["O", 0.9659, 0.911, 0.169], ["Nd", 0.6165, 0.7627, 0.4481], ["Hf", 0.9467, 0.9948, 0.5119], ["O", 0.4432, 0.9106, 0.1028], ["O", 0.0093, 0.7979, 0.9545], ["Nd", 0.214, 0.7505, 0.4378], ["O", 0.7117, 0.0302, 0.1817], ["O", 0.3938, 0.3679, 0.3092], ["Hf", 0.0136, 0.9722, 0.9762], ["O", 0.8126, 0.71, 0.121], ["O", 0.6038, 0.7764, 0.2198], ["O", 0.9813, 0.4681, 0.4396], ["Nd", 0.3344, 0.654, 0.7014], ["O", 0.0124, 0.1367, 0.5926], ["O", 0.8395, 0.9746, 0.9129], ["Hf", 0.3848, 0.0293, 0.9777], ["Nd", 0.6544, 0.615, 0.7473], ["O", 0.0758, 0.0622, 0.833], ["O", 0.564, 0.067, 0.9826], ["O", 0.9816, 0.8878, 0.6564], ["O", 0.8135, 0.1, 0.4235], ["O", 0.1977, 0.6806, 0.8535], ["O", 0.5671, 0.9453, 0.5096], ["Hf", 0.0761, 0.217, 0.7478], ["O", 0.0139, 0.3767, 0.6609], ["Nd", 0.3462, 0.2266, 0.4472], ["O", 0.7901, 0.0145, 0.6402], ["Hf", 0.393, 0.5308, 0.3611], ["O", 0.3525, 0.1905, 0.9619], ["Hf", 0.8795, 0.0577, 0.245], ["Nd", 0.9569, 0.2657, 0.4337], ["Nd", 0.2894, 0.3011, 0.1249], ["Nd", 0.0347, 0.5195, 0.2405], ["O", 0.4112, 0.723, 0.3722], ["Hf", 0.1821, 0.7554, 0.0142], ["O", 0.371, 0.9648, 0.8118], ["O", 0.7638, 0.7513, 0.6157], ["Nd", 0.672, 0.5606, 0.2185], ["Nd", 0.9498, 0.2728, 0.0428], ["Hf", 0.8333, 0.3722, 0.7116], ["Nd", 0.6519, 0.8966, 0.0437], ["O", 0.8876, 0.239, 0.8106], ["O", 0.7508, 0.4949, 0.6021], ["O", 0.8402, 0.8972, 0.3849], ["O", 0.6341, 0.9053, 0.8056], ["O", 0.3316, 0.5457, 0.5311], ["O", 0.2338, 0.7912, 0.2082], ["O", 0.7965, 0.7333, 0.855], ["O", 0.3683, 0.6971, 0.019], ["O", 0.7562, 0.2746, 0.5703], ["O", 0.2379, 0.4452, 0.7115], ["Nd", 0.6399, 0.2173, 0.2034], ["Hf", 0.1558, 0.4682, 0.538], ["O", 0.5688, 0.545, 0.4273], ["O", 0.1692, 0.3173, 0.4572], ["Nd", 0.9105, 0.6344, 0.5313], ["O", 0.1357, 0.934, 0.466], ["O", 0.5435, 0.3955, 0.0641], ["O", 0.4764, 0.3451, 0.5782], ["O", 0.664, 0.3592, 0.8025], ["O", 0.7374, 0.2552, 0.0159], ["O", 0.6934, 0.3848, 0.3148], ["O", 0.8764, 0.5038, 0.8465], ["O", 0.8403, 0.4819, 0.086], ["O", 0.5257, 0.7423, 0.6579], ["O", 0.4562, 0.5809, 0.1873], ["O", 0.3066, 0.4435, 0.9731], ["O", 0.7837, 0.6621, 0.3644], ["O", 0.0278, 0.0856, 0.3551], ["O", 0.1147, 0.634, 0.5891], ["O", 0.3091, 0.1369, 0.2488], ["O", 0.3246, 0.8433, 0.6135], ["Hf", 0.4974, 0.9161, 0.6832], ["Hf", 0.7001, 0.4123, 0.9722], ["O", 0.4643, 0.5401, 0.8107], ["O", 0.6446, 0.5816, 0.9741], ["O", 0.0637, 0.6143, 0.0495], ["O", 0.114, 0.2998, 0.9047], ["Hf", 0.8151, 0.8732, 0.7435], ["O", 0.5696, 0.1987, 0.4141], ["Hf", 0.8901, 0.781, 0.2708], ["Hf", 0.4208, 0.7607, 0.1905], ["Nd", 0.7028, 0.1214, 0.8376], ["Hf", 0.8876, 0.6472, 0.9758], ["O", 0.2002, 0.9382, 0.0186], ["O", 0.0982, 0.3602, 0.1624], ["O", 0.0125, 0.102, 0.0985], ["O", 0.0206, 0.7081, 0.3493], ["Hf", 0.4518, 0.546, 0.9963], ["O", 0.2091, 0.5508, 0.3439], ["O", 0.8593, 0.2266, 0.2345], ["Nd", 0.191, 0.9757, 0.6758], ["Nd", 0.3871, 0.3264, 0.7747], ["O", 0.5576, 0.0989, 0.6833]]}, "run_times": ["r²SCAN and HSE06 on the channel's crystal in our DFT code (8 atoms): 26 s on 16 vCPUs (Intel Xeon).", "melt, quench and vibrations of the glass with PET-MAD, 6 runs (99 atoms): 936 to 2,551 s each on 4 vCPUs (AMD EPYC, Intel Xeon).", "r²SCAN relaxation of the glass in our DFT code, 6 runs (99 atoms): 188 to 785 s each on 16 vCPUs (AMD EPYC, Intel Xeon).", "levels of the glass in our DFT code, once with HSE06 and twice with dielectric-dependent PBE0, 6 runs (99 atoms): 411 to 823 s each on 16 vCPUs (AMD EPYC, Intel Xeon).", "melt and quench of the insulator on the channel with PET-MAD, 10 runs (214 atoms): 956 to 1,427 s each on 16 vCPUs (AMD EPYC).", "r²SCAN relaxation of the stack in our DFT code, 10 runs (214 atoms): 167 to 447 s each on 16 vCPUs (AMD EPYC, Intel Xeon)."]}